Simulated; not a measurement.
{"material": "amorphous La₀.₈Sm₀.₂O₁.₅ on InGaAs₂", "family": "amorphous insulators on silicon, germanium and other cubic channels", "design": {"channel": "InGaAs2", "host": "La", "guest": "Sm", "share": 0.2, "nitrogen": 0}, "what": "one cell of amorphous La₀.₈Sm₀.₂O₁.₅", "formula": "La29Sm7O54", "method": "Quenched from the melt with the learned potential PET-MAD, which also gave the vibrations, and relaxed with its cell in r²SCAN (our DFT code). The gap with vibrations is from one snapshot, so its difference from the gap at rest is noisy. A gap is at Γ. It passes over one filled level for every 20 anions, and up to as many empty ones that are spread over fewer than ten atoms. The optical permittivity is from r²SCAN in VASP.", "check_against_measurements": {"summary": "This method failed its check, against internal photoemission from one group on 12 channels and photoemission from seven groups on silicon. Between channels, a change in the insulator's conduction edge over the channel's valence edge was 0.68 eV off (root mean square), where 0.5 was allowed and predicting no change gives 0.70. A change of insulator was 0.69 eV off for electrons, against 0.64, and 0.87 for holes, against 0.92. Without silica, both were about twice as far off as predicting no change. Against internal photoemission, the conduction edges of insulators other than silica lay 0.5 eV too low on silicon, on average, and 0.5 eV too high on germanium. Barriers for holes were 0.7 eV too high on average, and Al₂O₃'s and HfO₂'s on silicon 0.9 to 2.3 eV too high. Nine of the alloy channels weren't compared, SiGe among them. The channel's gap, which the barrier for electrons subtracts, is unchecked, as are the density, the permittivity and the bonds.", "properties": {}}, "known_limit": "Where our DFT code holds a lanthanide's 4f shell in the core, it uses pslibrary's PAW files with an added f projector. That projector was set by agreement with VASP, so a repeat in VASP isn't wholly independent.", "caveats": ["The learned potential treated Sm as Y. DFT has Sm with its 4f shell in the core, so the edges leave out any 4f levels.", "By our own rule, a cell is partly crystallised if its cations' strongest Bragg peak is over half a perfect crystal's. Glassy ones have 0.15 to 0.4 of it, and some lie between.", "The hybrid's gaps of these glasses can miss those of real films by about 2 eV either way. Silica's is 9.9 eV against a measured 8.9 (Afanas'ev and Stesmans, 2000)."], "quench_ps": 13.8, "partly_crystallised": true, "density_g_cm3": 6.032, "optical_permittivity_zz": 4.066, "gap_ev": {"r2scan": 3.546, "hse06": 4.537, "dielectric_dependent_pbe0": 5.236, "dielectric_dependent_pbe0_with_vibrations": 5.1}, "cations": {"La": {"anions_around": 5.862, "median_bond_angstrom": 2.448}, "Sm": {"anions_around": 5.714, "median_bond_angstrom": 2.325}}, "largest_force_left_ev_angstrom": 0.047, "structure_from_learned_potential": {"lattice_angstrom": [[11.627, 0.0, 0.0], [0.0, 11.627, 0.0], [0.0, 0.0, 11.627]], "sites_fractional": [["O", 0.681, 0.4702, 0.1136], ["O", 0.3027, 0.402, 0.9879], ["Sm", 0.9412, 0.5826, 0.831], ["La", 0.2175, 0.942, 0.369], ["O", 0.8008, 0.2973, 0.2666], ["La", 0.8142, 0.6545, 0.4986], ["La", 0.3452, 0.3455, 0.8023], ["La", 0.1269, 0.7828, 0.6158], ["O", 0.5716, 0.9914, 0.6631], ["O", 0.8108, 0.727, 0.8613], ["O", 0.0279, 0.891, 0.7552], ["Sm", 0.1456, 0.4749, 0.064], ["O", 0.5092, 0.4367, 0.4838], ["La", 0.4687, 0.3559, 0.0917], ["La", 0.9157, 0.9845, 0.6041], ["La", 0.161, 0.2697, 0.2919], ["O", 0.3796, 0.057, 0.4405], ["O", 0.6535, 0.6219, 0.6536], ["O", 0.1226, 0.8077, 0.2534], ["La", 0.1818, 0.1839, 0.5806], ["La", 0.6672, 0.8135, 0.744], ["O", 0.5427, 0.1642, 0.1019], ["O", 0.4746, 0.5076, 0.2357], ["O", 0.7844, 0.4722, 0.8749], ["O", 0.1597, 0.3251, 0.7164], ["O", 0.3708, 0.1641, 0.6907], ["O", 0.1117, 0.6341, 0.7519], ["O", 0.8865, 0.7248, 0.3302], ["O", 0.8766, 0.2109, 0.9657], ["La", 0.4826, 0.238, 0.5276], ["O", 0.6684, 0.2432, 0.6444], ["O", 0.5827, 0.7175, 0.1084], ["O", 0.0614, 0.3022, 0.128], ["O", 0.1176, 0.0701, 0.2553], ["La", 0.1243, 0.4806, 0.6019], ["Sm", 0.2051, 0.8353, 0.0873], ["O", 0.203, 0.6575, 0.0292], ["O", 0.0439, 0.9003, 0.4633], ["O", 0.2897, 0.3211, 0.4856], ["La", 0.8686, 0.2628, 0.4612], ["Sm", 0.3978, 0.9477, 0.6065], ["O", 0.3324, 0.6332, 0.4196], ["O", 0.9757, 0.1722, 0.6236], ["La", 0.6238, 0.5691, 0.9403], ["La", 0.6486, 0.4354, 0.328], ["La", 0.651, 0.1149, 0.8016], ["O", 0.0527, 0.3243, 0.4529], ["O", 0.5887, 0.1718, 0.3698], ["Sm", 0.0323, 0.1285, 0.0616], ["La", 0.979, 0.2802, 0.8052], ["La", 0.1862, 0.9922, 0.8305], ["O", 0.3529, 0.9102, 0.1996], ["La", 0.715, 0.4325, 0.6826], ["La", 0.8803, 0.9071, 0.9392], ["La", 0.0692, 0.6258, 0.3064], ["O", 0.8738, 0.813, 0.1072], ["O", 0.1164, 0.1587, 0.8913], ["La", 0.4544, 0.6307, 0.583], ["O", 0.082, 0.9464, 0.0019], ["La", 0.6433, 0.9675, 0.4527], ["La", 0.864, 0.3837, 0.0729], ["O", 0.598, 0.9534, 0.2583], ["Sm", 0.4489, 0.0903, 0.2553], ["La", 0.7214, 0.1254, 0.1993], ["La", 0.3033, 0.6698, 0.8497], ["La", 0.488, 0.7233, 0.2912], ["O", 0.9301, 0.4605, 0.6849], ["O", 0.9567, 0.5472, 0.1568], ["O", 0.3254, 0.7795, 0.6742], ["La", 0.9399, 0.9166, 0.2773], ["O", 0.8818, 0.0405, 0.1302], ["La", 0.7806, 0.6665, 0.1732], ["O", 0.7691, 0.8417, 0.5632], ["O", 0.2108, 0.9822, 0.61], ["O", 0.6606, 0.6404, 0.3527], ["O", 0.3151, 0.8699, 0.9325], ["La", 0.507, 0.8738, 0.0205], ["O", 0.0172, 0.4461, 0.9305], ["O", 0.6494, 0.9458, 0.9181], ["O", 0.5303, 0.4014, 0.8792], ["O", 0.3646, 0.2679, 0.2471], ["O", 0.8024, 0.0085, 0.7649], ["O", 0.5109, 0.7223, 0.8631], ["O", 0.492, 0.8222, 0.4864], ["Sm", 0.3507, 0.456, 0.3611], ["O", 0.3327, 0.5194, 0.7044], ["O", 0.0309, 0.6319, 0.5053], ["O", 0.8253, 0.0543, 0.4044], ["O", 0.7769, 0.4453, 0.4847], ["O", 0.1926, 0.4709, 0.2542]]}, "structure_after_r2scan": {"lattice_angstrom": [[11.864, 0.218, -0.079], [0.218, 11.685, -0.222], [-0.079, -0.222, 11.813]], "sites_fractional": [["O", 0.7073, 0.4952, 0.1197], ["O", 0.2923, 0.3704, 0.9797], ["Sm", 0.9369, 0.5865, 0.8304], ["La", 0.2087, 0.9357, 0.3781], ["O", 0.7854, 0.2918, 0.2643], ["La", 0.8098, 0.6617, 0.4893], ["La", 0.3517, 0.347, 0.7965], ["La", 0.1247, 0.7745, 0.6183], ["O", 0.5793, 0.9953, 0.6686], ["O", 0.8332, 0.7566, 0.8352], ["O", 0.0298, 0.8902, 0.7515], ["Sm", 0.1479, 0.4724, 0.0563], ["O", 0.5111, 0.4423, 0.472], ["La", 0.446, 0.2994, 0.0823], ["La", 0.9205, 0.9905, 0.6122], ["La", 0.1593, 0.2718, 0.298], ["O", 0.357, 0.0616, 0.4523], ["O", 0.6541, 0.6328, 0.6285], ["O", 0.1187, 0.8049, 0.2515], ["La", 0.1897, 0.183, 0.5806], ["La", 0.6672, 0.8047, 0.7474], ["O", 0.533, 0.1115, 0.1084], ["O", 0.4821, 0.4522, 0.2044], ["O", 0.7512, 0.5134, 0.8621], ["O", 0.1622, 0.3247, 0.7181], ["O", 0.376, 0.1715, 0.6831], ["O", 0.1134, 0.6201, 0.7393], ["O", 0.8832, 0.7389, 0.3283], ["O", 0.8864, 0.2219, 0.9697], ["La", 0.4802, 0.2512, 0.525], ["O", 0.648, 0.2588, 0.6467], ["O", 0.5752, 0.7206, 0.1084], ["O", 0.0626, 0.3053, 0.1352], ["O", 0.1152, 0.0691, 0.2708], ["La", 0.0951, 0.4663, 0.5942], ["Sm", 0.2115, 0.826, 0.0888], ["O", 0.2186, 0.6495, 0.0113], ["O", 0.0462, 0.8954, 0.4703], ["O", 0.2821, 0.3377, 0.4818], ["La", 0.8667, 0.2628, 0.4567], ["Sm", 0.3989, 0.957, 0.6136], ["O", 0.3553, 0.6439, 0.3992], ["O", 0.9841, 0.1755, 0.6112], ["La", 0.5942, 0.5431, 0.9656], ["La", 0.6517, 0.4455, 0.316], ["La", 0.6497, 0.1294, 0.8011], ["O", 0.0396, 0.3303, 0.4438], ["O", 0.5793, 0.1564, 0.3808], ["Sm", 0.0311, 0.129, 0.0654], ["La", 0.9777, 0.2696, 0.8049], ["La", 0.1834, 0.9833, 0.8345], ["O", 0.353, 0.8947, 0.2155], ["La", 0.7095, 0.4457, 0.6728], ["La", 0.8779, 0.9211, 0.9353], ["La", 0.0614, 0.6286, 0.306], ["O", 0.8649, 0.8282, 0.1001], ["O", 0.1098, 0.15, 0.8899], ["La", 0.4611, 0.6341, 0.5693], ["O", 0.0848, 0.9407, 0.0034], ["La", 0.652, 0.9678, 0.47], ["La", 0.8726, 0.3855, 0.0864], ["O", 0.5984, 0.9314, 0.2798], ["Sm", 0.4387, 0.0688, 0.271], ["La", 0.7126, 0.1133, 0.2145], ["La", 0.3234, 0.6785, 0.841], ["La", 0.4945, 0.7537, 0.2948], ["O", 0.9184, 0.4518, 0.6891], ["O", 0.9566, 0.5572, 0.1574], ["O", 0.326, 0.777, 0.6695], ["La", 0.9422, 0.9218, 0.2745], ["O", 0.8776, 0.0537, 0.1381], ["La", 0.7775, 0.6834, 0.1694], ["O", 0.7769, 0.8468, 0.5728], ["O", 0.207, 0.9883, 0.6265], ["O", 0.664, 0.6447, 0.3466], ["O", 0.3271, 0.8747, 0.9389], ["La", 0.5198, 0.8814, 0.0148], ["O", 0.0011, 0.4434, 0.9343], ["O", 0.6617, 0.9481, 0.9077], ["O", 0.5295, 0.3474, 0.9078], ["O", 0.3504, 0.2446, 0.2472], ["O", 0.8243, 0.0646, 0.7731], ["O", 0.5234, 0.7221, 0.8694], ["O", 0.4986, 0.8321, 0.4924], ["Sm", 0.3564, 0.4582, 0.3439], ["O", 0.3982, 0.5242, 0.7292], ["O", 0.025, 0.6287, 0.5029], ["O", 0.8225, 0.0545, 0.4034], ["O", 0.7779, 0.4467, 0.4806], ["O", 0.1897, 0.4758, 0.2498]]}, "run_times": ["r²SCAN and HSE06 on the channel's crystal in our DFT code (8 atoms): 279 s on 16 vCPUs (AMD EPYC).", "melt, quench and vibrations of the glass with PET-MAD, 6 runs (90 atoms): 1,674 to 1,742 s each on 4 vCPUs (AMD EPYC).", "r²SCAN relaxation of the glass in our DFT code, 6 runs (90 atoms): 443 to 1,576 s each on 16 vCPUs (AMD EPYC, Intel Xeon).", "levels of the glass in our DFT code, once with HSE06 and twice with dielectric-dependent PBE0, 6 runs (90 atoms): 306 to 807 s each on 16 vCPUs (AMD EPYC, Intel Xeon).", "melt and quench of the insulator on the channel with PET-MAD, 10 runs (225 atoms): 571 to 1,683 s each on 16 vCPUs (AMD EPYC, Intel Xeon).", "r²SCAN relaxation of the stack in our DFT code, 10 runs (225 atoms): 326 to 1,019 s each on 16 vCPUs (AMD EPYC, Intel Xeon)."]}